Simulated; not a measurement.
{"formula": "TbMnO3", "space_group": "Pnma", "property": "relaxed structure and ground state", "method": {"name": "rev-vdW-DF2", "program": "VASP 6.6.1", "in_general": "The crystal is relaxed with density functional theory in VASP, a plane-wave PAW code, using rev-vdW-DF2, a nonlocal van der Waals functional, with spin. DFT starts from a learned potential's guess (PET-MAD or PET-OMat) where that lies near the starting structure, and from the starting structure too where the guess goes far. A few collinear magnetic orders are tried wherever a moment survives, and the relaxation keeps the starting symmetry unless such an order lowers it. All this is at 0 K, for perfectly ordered crystals, without zero-point energy, spin–orbit coupling or a Hubbard U. VASP gives the energies, forces and stresses, and our own optimiser moves the atoms and the cell, with the stress corrected for the finite cutoff.", "caveats": ["Holding 4f in the core can leave false steps in formation energy against La and Lu, which keep it in the valence. We haven't measured them in rev-vdW-DF2. A frozen 4f shell overstates the lanthanides' contraction. In our r²SCAN tests against measured cells, insulators' volumes were typically 2% too large with Pr or Nd and 1 to 2% too small with Dy to Tm, against 0.5% too large with Y, La or Lu.", "Tb's filled 4f level can really lie above the anions' bands, and narrow the gap greatly. Tb₂O₃'s measured optical gap is 3.8 eV (quoted by Gillen et al., arXiv:1208.0503), while in our test HSE06 gave 5.1 with that shell frozen.", "This functional's exchange is a GGA's, which makes a magnetic insulator's gap far too narrow, or closes it. In our test rev-vdW-DF2 gave NiCl₂ 1.0 eV, where HSE06 gave 4.2.", "Our PAW files hold the 4f electrons of Tb in the core, as those of a trivalent ion, so its 4f moments and levels are left out unless a method treats that shell by name."]}, "notes": ["Tb is calculated as trivalent, with its 4f electrons held in the core, so their moment and levels are left out.", "This functional's exchange is a GGA's, which makes a magnetic insulator's gap far too narrow, or closes it. In our test rev-vdW-DF2 gave NiCl₂ 1.0 eV, where HSE06 gave 4.2."], "structure": {"cell": {"a": 5.864, "b": 7.349, "c": 5.246}, "sites": [["Tb", "4c", 0.0865, 0.25, 0.4799], ["Mn", "4a", 0, 0, 0], ["O", "4c", 0.4675, 0.25, 0.6084], ["O", "8d", 0.1744, 0.5522, 0.7006]], "relaxed_in": "rev-vdW-DF2", "starting_structure": "a measured one from the Crystallography Open Database", "before_relaxation": {"space_group": "Pnma", "cell": {"a": 5.856, "b": 7.401, "c": 5.302}, "sites": [["Tb", "4c", 0.081, 0.25, 0.4836], ["Mn", "4a", 0, 0, 0], ["O", "4c", 0.4694, 0.25, 0.6083], ["O", "8d", 0.1733, 0.5523, 0.7085]]}}, "values": {"volume_Å3_per_atom": 11.3, "density_g_per_cm3": 7.69, "formation_energy_eV_per_atom": -2.842, "band_gap_eV": 0.48, "least_direct_gap_eV": 0.62, "magnetic_order_without_4f_moments": "antiferromagnetic", "net_spin_moment_without_4f_moments_μB_per_formula_unit": 0.0, "largest_atomic_spin_moment_without_4f_moments_μB": 3.0}, "measured": ["Measured at an unlisted temperature: a = 5.856 Å, b = 7.401 Å and c = 5.302 Å (Blasco et al., Physical Review B 62, 5609, 2000; COD 1525688). The relaxed volume is 1.6% smaller. In the measured cell, the relaxed fractional coordinates put every atom within 0.05 Å of its measured place."], "notes_on_the_results": {"notes": ["Relaxed TbMnO₃: space group Pnma, 20 atoms in the primitive cell, 11.30 Å³ per atom, 7.69 g/cm³", "Neighbours: Tb has 8 O at 2.27 to 2.56 Å [1 more O at 3.16 Å]. Mn has 6 O (2 at 1.91, 2 at 1.93 and 2 at 2.21 Å) [MnO₆ octahedron, uneven bonds, angles 87 to 93°]. O1 has 2 Mn at 1.93 Å (144° apart) and 2 Tb at 2.27 and 2.33 Å. O2 has 2 Mn at 1.91 and 2.21 Å and 3 Tb (1 at 2.31, 1 at 2.50 and 1 at 2.56 Å). The shortest Tb–Mn distance is 3.04 Å, Mn–Mn 3.67 Å and Tb–Tb 3.80 Å.", "Formation energy: −2.842 eV per atom, from hcp Tb (space group P6_3/mmc), antiferromagnetic γ-Mn (space group I4/mmm, not its usual form) and O₂ molecules.", "Holding 4f in the core can leave false steps in formation energy against La and Lu, which keep it in the valence. We haven't measured them in rev-vdW-DF2. A frozen 4f shell overstates the lanthanides' contraction. In our r²SCAN tests against measured cells, insulators' volumes were typically 2% too large with Pr or Nd and 1 to 2% too small with Dy to Tm, against 0.5% too large with Y, La or Lu. Tb's filled 4f level can really lie above the anions' bands, and narrow the gap greatly. Tb₂O₃'s measured optical gap is 3.8 eV (quoted by Gillen et al., arXiv:1208.0503), while in our test HSE06 gave 5.1 with that shell frozen.", "Magnetism: antiferromagnetic, with no net moment. Spins are opposed in all of the Mn–Mn pairs at 3.67 Å and in half at 3.93 Å. The spins form (120) layers 1.6 Å apart, two up and two down. The pairs that O bridges at over 140° are Mn–O–Mn at 3.67 Å (144°), all opposed; and Mn–O–Mn at 3.93 Å (145°), half opposed. The moments within atomic spheres, whose radii are about 0.4 of each atom's shortest bond and so grow with it, are Mn ±3.00; O2 ±0.06 and 0.00 μB. Tb's 4f moment is left out, since its 4f electrons are held in the core.", "This is the lowest state found from 17 collinear starts. On the structure relaxed from parallel spins, rougher runs with fewer k-points give the states these energies in meV per Mn, by the share of Mn–Mn pairs that are opposed: parallel, 0; none at 3.78 Å, half at 3.86 Å and none at 5.27 Å, +5.1; none at 3.78 Å, half at 3.86 Å and all at 5.27 Å, +5.5; half at 3.78 Å, none at 3.86 Å and none at 5.27 Å, +8.7; this order (all at 3.78 Å, half at 3.86 Å and none at 5.27 Å), +28; all at 3.78 Å, all at 3.86 Å and none at 5.27 Å, +115. With each relaxed and with the full k-points, this state lies 33 meV per Mn below parallel spins. The list leaves out further states, from +12.7 up.", "This order shifts atoms by up to 0.04 Å, which is averaged out in the structure above. Before that averaging, Mn has 6 O (4 at 1.91 to 1.93 and 2 at 2.18 to 2.25 Å).", "Band gap (rev-vdW-DF2): 0.48 eV, indirect. The least direct gap is 0.62 eV. That is in the zone of the magnetic cell, which is twice as large as the crystal's primitive cell and folds its bands."]}, "run_times": {"this_calculation": ["VASP, rev-vdW-DF2 single point, 32 runs (spin-polarised): from 72 s (20 atoms, 64 k-points, light settings) to 39 min (80 atoms, 16 k-points, light settings) on 32 vCPUs, summing to 4.4 h.", "The learned potential PET-OMat, finite-difference Hessian to precondition DFT's relaxation, 11 runs: from 5 s to 12 s (both of those: 20 atoms) on 4 vCPUs, summing to 88 s.", "VASP, rev-vdW-DF2 relaxation, 11 runs (spin-polarised): from 9.7 min (20 atoms, 96 k-points, 6 steps) to 1.9 h (40 atoms, 54 k-points, 9 steps) on 32 vCPUs, summing to 7.9 h.", "VASP, rev-vdW-DF2 single point with band energies (40 atoms, 128 k-points, bands at 96 k-points, spin-polarised): 67 min on 32 vCPUs (AMD EPYC).", "Together these used 431 vCPU-hours."]}}